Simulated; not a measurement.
{"formula": "MgNi12Ga3", "space_group": "P4/mmm", "property": "plasma frequency and Fermi velocity", "method": {"name": "r²SCAN", "program": "The DFT code and BoltzTraP2 26.3.1", "known_error": "In our tests on 28 metals, its plasma frequencies missed the measured ones by 13% in the median and were mostly too high, most of all in the magnets Fe and FeSn, at 1.7 and 2.6 times the measured."}, "notes": ["BoltzTraP2 interpolated the bands from 128 irreducible k-points. The sums over the Fermi surface are at 300 K, without spin–orbit coupling. The plasma frequency is Drude's, unscreened. All electrons are taken to have one mean free path λ, which isn't calculated. Correlations that make electrons heavier are left out.", "These are the figures of the magnetic order that is given, and can change much with that order.", "The remaining notes are on the crystal's structure and ground state.", "r²SCAN can give a metal moments that are too large, or that the real one lacks, and can choose the wrong order."], "values": {"plasma_frequency_eV": 3.59, "rms_fermi_velocity_1e5_m_per_s": 3.31, "resistivity_times_mean_free_path_1e-16_ohm_m2": 14.4, "lowest_plasma_frequency_eV": 2.87, "highest_plasma_frequency_eV": 3.9, "resistivity_times_mean_free_path_along_best_axis_1e-16_ohm_m2": 12.1, "resistivity_times_mean_free_path_along_worst_axis_1e-16_ohm_m2": 23.9, "spin_polarisation_of_current_percent": 14}, "structure": {"cell": {"a": 3.558, "c": 14.199}, "sites": [["Mg", "1a", 0, 0, 0], ["Ni", "1c", 0.5, 0.5, 0], ["Ni", "1d", 0.5, 0.5, 0.5], ["Ni", "2h", 0.5, 0.5, 0.2529], ["Ni", "4i", 0, 0.5, 0.1301], ["Ni", "4i", 0, 0.5, 0.376], ["Ga", "1b", 0, 0, 0.5], ["Ga", "2g", 0, 0, 0.2523]], "relaxed_in": "r²SCAN", "starting_structure": "a calculated one, made by putting other elements into a structure from the Materials Project or the Crystallography Open Database and relaxing it with the learned potential PET-OMat"}, "ground_state": {"method": "r²SCAN", "program": "dft", "energy_above_hull_meV_per_atom": 23, "magnetic_order": "ferromagnetic"}, "notes_on_the_results": {"notes": ["The plasma frequency is 3.90 eV in the ab plane and 2.87 along c, with a root mean square of 3.59.", "The resistivity times λ is 12.1 × 10⁻¹⁶ Ω m² in the ab plane and 23.9 along c, with a harmonic mean of 14.4.", "The mean plasma frequency is 2.71 eV for the majority spin and 2.36 eV for the minority spin, which add in squares. In these sums the two spins have 0.10 and 0.40 states per eV and atom, with root-mean-square velocities of 5.55 and 2.44 × 10⁵ m/s. With one relaxation time, the current's spin polarisation is 14%, in favour of the majority spin."]}, "run_times": {"this_property": ["r²SCAN single point with band energies, 4 runs (16 atoms, 1,176 k-points, spin-polarised): from 34 s (bands at 128 k-points) to 93 s (bands at 160 k-points) on 16 vCPUs, summing to 4.9 min.", "BoltzTraP2, band interpolation and Boltzmann transport, 2 runs (16 atoms): 11 s (32 bands, 56 irreducible k-points) and 14 s (31 bands, 128 irreducible k-points) on 4 vCPUs (AMD EPYC).", "Together these used 80 vCPU-minutes."]}}